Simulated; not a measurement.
{"formula": "TlGaS2", "space_group": "C2/c", "property": "effective masses", "method": {"name": "r²SCAN+rVV10 without spin–orbit coupling or phonons, as the bare bands' conductivity masses, averaged over each edge's carriers at 300 K", "program": "The DFT code and BoltzTraP2 26.3.1", "known_error": "Without spin–orbit coupling, masses in compounds of Tl, Pb, Bi, Po or At can be far off, and in our tests on two lead chalcogenides were about four times the measured ones or more."}, "notes": ["A carrier's mass is the harmonic mean over directions.", "The distance to the next band is the least at one k-point, among the states within 0.1 eV of the edge.", "Spin–orbit coupling on its heavy atoms can change the masses markedly.", "Coordinates of k are in the reciprocal axes of the conventional cell.", "The remaining notes are on the crystal's structure and ground state.", "The gap in r²SCAN+rVV10 is typically 20 to 30% too narrow, by our tests.", "With spin–orbit coupling a gap in r²SCAN+rVV10 is usually too narrow, so it needn't be nearer the real one than the gap without."], "caution": "The crystal's structure or ground state is in some doubt; see the notes after the results.", "structure": {"cell": {"a": 10.28, "b": 10.277, "c": 15.132, "beta": 99.93}, "sites": [["Tl", "8f", 0.0369, 0.1885, 0.3901], ["Tl", "8f", 0.2157, 0.439, 0.1146], ["Ga", "8f", 0.102, 0.1883, 0.6631], ["Ga", "8f", 0.1456, 0.4357, 0.838], ["S", "4e", 0, 0.4313, 0.25], ["S", "4e", 0, 0.9453, 0.25], ["S", "8f", 0.0443, 0.3123, 0.9306], ["S", "8f", 0.2057, 0.0633, 0.5722], ["S", "8f", 0.2427, 0.1885, 0.2487]], "relaxed_in": "r²SCAN+rVV10", "starting_structure": "a calculated one from the Materials Project"}, "values": {"electron_mass_mₑ": 0.41, "electron_masses_by_direction_mₑ": {"at 4° from the normal to the ab plane": 0.38, "across that direction": 0.43}, "electron_density_of_states_mass_mₑ": 0.96, "effective_density_of_conduction_states_at_300_K_per_cm3": 2.4e+19, "conduction_bottom_at": "near k = (0, 0.25, 0)", "distance_to_the_next_conduction_band_eV": 0.17, "hole_mass_mₑ": 0.39, "hole_masses_by_direction_mₑ": {"normal to the ab plane": 0.2, "along a": 0.76, "along b": 0.76}, "hole_density_of_states_mass_mₑ": 0.47, "effective_density_of_valence_states_at_300_K_per_cm3": 8e+18, "valence_top_at": "Γ", "distance_to_the_next_valence_band_eV": 0.58}, "ground_state": {"method": "r²SCAN+rVV10", "program": "dft", "energy_above_hull_meV_per_atom": 0, "magnetic_order": "none"}, "notes_on_the_results": {"notes": ["The remaining notes are on the crystal's structure and ground state.", "Learned potentials relaxed some other structures of this formula and put them higher, and DFT didn't calculate them, so one may still be lower.", "The ground state's band edges weren't searched for again with spin–orbit coupling, so its gap with that may be too wide."]}, "run_times": {"this_property": ["r²SCAN+rVV10 single point with band energies, 7 runs (32 atoms, 16 k-points): from 10 s (bands at 1 k-point) to 1.7 min (bands at 320 k-points) on 16 vCPUs (AMD EPYC), summing to 6.5 min.", "BoltzTraP2, band interpolation and Boltzmann transport (32 atoms, 5 bands, 641 irreducible k-points): 14 s on 4 vCPUs (Intel Xeon).", "Together these used 1.8 vCPU-hours."]}}